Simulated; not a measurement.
{"series": "N as an interstitial at the grain boundaries of WSi2 (C11b)", "what_changes": "the boundary", "about": "These values are gathered from the members' own records, and the series may have further members that aren't given here. A pair of members is compared in the methods that have both. The methods disagree on it if two put it in opposite orders, each by more than any stated margin, and it's otherwise too close to tell if one is within that margin. Signs are counted likewise. A percentage is null where the mean size is within the margin. Agreement between methods doesn't show that they're right.", "quantities": [{"quantity": "segregation energy, in eV: the guest's lowest form at the boundary less its lowest in the bulk, so negative where it's bound", "methods_and_checks": ["r²SCAN relaxations, from a learned potential's search, with the other methods as single points on those structures, scaled to their own lattices. They're at 0 K, with one guest in a small periodic cell. A guest is kept to its named sort of site, in the bulk too, though it may prefer another. In our tests on 6 cases in conducting compounds, twice the area moved the lowest segregation energy by 0.03 eV on average (3% of the mean size, and at most 0.05 eV), and the change in the work of separation by 0.02 eV on average (2% of the mean size, and at most 0.03 eV). Harder searches on other potentials found a form over 0.05 eV lower, in the bulk or at the boundary, in 1 of 20 random cases, and on the faces in 1 of 20. The wider cells were of NiAl, RuAl and TiN, the searches were in those, ZrN and TaN, and neither had a silicide or an antisite. An added guest in a conducting compound has many forms. The perfect crystal's energy, from which a segregation energy counts, is corrected to a cell of 432 sites, by a method's own change there, or else by that of r²SCAN (or RPBE, for RPBE+D4). In MoSi2 and WSi2 a defect's energy can converge slowly with the cell's size. So a weak binding's sign may differ at a lower coverage. Too few measurements could be compared to pass or fail our segregation energies in conducting compounds. Against the only one, a loosely measured free energy in NiAl, r²SCAN bound the guest too strongly, by 438% of the measured size."], "members": [{"member": "(103)[010] symmetric tilt boundary", "r²SCAN": -1.44, "PBEsol": -1.35, "RPBE": -1.27}, {"member": "(211) twin boundary", "r²SCAN": -2.25, "PBEsol": -1.78, "RPBE": -1.82}, {"member": "(112)[1-10] symmetric tilt boundary", "r²SCAN": -1.48, "PBEsol": -1.32, "RPBE": -1.28}, {"member": "(114)[1-10] symmetric tilt boundary", "r²SCAN": -2.56, "PBEsol": -2.25, "RPBE": -2.11}], "agreement": {"margin": 0.05, "all methods": {"on_each_member's_sign": {"agree": 4, "disagree": 0}, "on_each_pair's_order": {"agree": 5, "disagree": 0, "too_close_to_tell": 1}}, "PBEsol against r²SCAN": {"on_each_member's_sign": {"agree": 4, "disagree": 0}, "on_each_pair's_order": {"agree": 5, "disagree": 0, "too_close_to_tell": 1}, "mean_difference": 0.257, "mean_absolute_difference_as_percent_of_the_mean_size": 13.3, "mean_absolute_difference_in_changes_between_members_as_percent_of_their_mean_size": 31.2}, "RPBE against r²SCAN": {"on_each_member's_sign": {"agree": 4, "disagree": 0}, "on_each_pair's_order": {"agree": 5, "disagree": 0, "too_close_to_tell": 1}, "mean_difference": 0.312, "mean_absolute_difference_as_percent_of_the_mean_size": 16.2, "mean_absolute_difference_in_changes_between_members_as_percent_of_their_mean_size": 25.9}}}, {"quantity": "change in the ideal work of separation, in eV for each guest, when the boundary is parted into two free faces, with the guest in its lowest form on or just under either face", "methods_and_checks": ["r²SCAN relaxations, from a learned potential's search, with the other methods as single points on those structures, scaled to their own lattices. They're at 0 K, with one guest in a small periodic cell. A guest is kept to its named sort of site, in the bulk too, though it may prefer another. In our tests on 6 cases in conducting compounds, twice the area moved the lowest segregation energy by 0.03 eV on average (3% of the mean size, and at most 0.05 eV), and the change in the work of separation by 0.02 eV on average (2% of the mean size, and at most 0.03 eV). Harder searches on other potentials found a form over 0.05 eV lower, in the bulk or at the boundary, in 1 of 20 random cases, and on the faces in 1 of 20. The wider cells were of NiAl, RuAl and TiN, the searches were in those, ZrN and TaN, and neither had a silicide or an antisite. An added guest in a conducting compound has many forms. Too few measurements could be compared to pass or fail our changes to cohesion in conducting compounds. r²SCAN had the right sign for 0 of 2 guests that mechanical tests find to strengthen NiAl's boundaries, or for 2 of 2 with the guest left where the cut finds it. No other compound was checked."], "members": [{"member": "(103)[010] symmetric tilt boundary", "r²SCAN": -3.05, "PBEsol": -2.68, "RPBE": -2.83}, {"member": "(211) twin boundary", "r²SCAN": -1.78, "PBEsol": -1.86, "RPBE": -1.97}, {"member": "(112)[1-10] symmetric tilt boundary", "r²SCAN": -2.05, "PBEsol": -1.93, "RPBE": -2.07}, {"member": "(114)[1-10] symmetric tilt boundary", "r²SCAN": -1.72, "PBEsol": -1.9, "RPBE": -1.74}], "agreement": {"margin": 0.05, "all methods": {"on_each_member's_sign": {"agree": 4, "disagree": 0}, "on_each_pair's_order": {"agree": 4, "disagree": 0, "too_close_to_tell": 2}}, "PBEsol against r²SCAN": {"on_each_member's_sign": {"agree": 4, "disagree": 0}, "on_each_pair's_order": {"agree": 4, "disagree": 0, "too_close_to_tell": 2}, "mean_difference": 0.0575, "mean_absolute_difference_as_percent_of_the_mean_size": 8.7, "mean_absolute_difference_in_changes_between_members_as_percent_of_their_mean_size": 43.4}, "RPBE against r²SCAN": {"on_each_member's_sign": {"agree": 4, "disagree": 0}, "on_each_pair's_order": {"agree": 6, "disagree": 0}, "mean_difference": -0.0025, "mean_absolute_difference_as_percent_of_the_mean_size": 5.2, "mean_absolute_difference_in_changes_between_members_as_percent_of_their_mean_size": 28.9}}}]}